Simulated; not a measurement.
{"formula": "Mg3Ag4Ga4", "space_group": "C2/m", "property": "Bader charges", "method": {"name": "r²SCAN, with Bader's analysis of the density", "program": "our DFT code", "known_error": "In our tests on over 100 crystals, our DFT code's and VASP's mean charges of an element differed by 0.01 e in the median, and by about 0.3 e at most, in perchlorates, where our DFT code's match a calculation with all the electrons."}, "notes": ["Sites are numbered by element in the order of the structure's list, and are given only where an element's atoms differ by 0.05 e or more.", "A Bader charge is not an oxidation state: in a salt it's usually smaller, and in an alloy it also counts how the atoms share the space.", "Our own script averages the atoms' charges, and gives any maximum of the density on a bond between two like atoms of a non-metal or metalloid to those atoms.", "Electrons between the atoms, as in an electride, count as an atom's unless the density has a maximum there."], "values": {"mean_charges_e": {"Mg": 1.59, "Ag": -0.69, "Ga": -0.5}, "charges_of_unlike_sites_e": {"Ag1": -0.98, "Ag2": -0.4, "Ga1": -0.36, "Ga2": -0.64}, "mean_basin_volumes_Å3": {"Mg": 6.5, "Ag": 22.5, "Ga": 21.6}}, "structure": {"cell": {"a": 28.122, "b": 4.546, "c": 3.076, "beta": 95.77}, "sites": [["Mg", "2a", 0, 0, 0], ["Mg", "4i", 0.3618, 0, 0.8657], ["Ag", "4i", 0.0907, 0, 0.5829], ["Ag", "4i", 0.2681, 0, 0.2649], ["Ga", "4i", 0.1834, 0, 0.6792], ["Ga", "4i", 0.4546, 0, 0.4585]], "relaxed_in": "r²SCAN", "starting_structure": "a calculated one from the Alexandria database"}, "ground_state": {"method": "r²SCAN", "program": "our DFT code", "energy_above_hull_meV_per_atom": 23, "magnetic_order": "none"}, "notes_on_the_results": {"notes": ["The remaining notes are on the crystal's structure and ground state.", "The crystal's relaxation began in space group P-1 with 11 atoms in the primitive cell, and ended within 0.03 Å of the higher symmetry of space group C2/m."]}, "run_times": {"this_property": ["Our DFT code, r²SCAN single point with Bader charges (11 atoms, 468 k-points): 27 s on 16 vCPUs (AMD EPYC)."]}}